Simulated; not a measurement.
{"formula": "HgN3", "space_group": "P2_1/c", "property": "effective masses", "method": {"name": "r²SCAN+rVV10 without spin–orbit coupling or phonons, as the bare bands' conductivity masses, averaged over each edge's carriers at 300 K", "program": "The DFT code and BoltzTraP2 26.3.1", "known_error": "We have no test on crystals of molecules, whose masses depend strongly on the functional, and whose real carriers often hop as small polarons."}, "notes": ["A carrier's mass is the harmonic mean over directions.", "The distance to the next band is the least at one k-point, among the states within 0.1 eV of the edge.", "Spin–orbit coupling on its heavy atoms can change the masses markedly.", "Coordinates of k are in the reciprocal axes of the conventional cell.", "The remaining notes are on the crystal's structure and ground state.", "r²SCAN makes azides too stable beside N₂. So an azide can seem stable though the real one would release energy by giving off N₂.", "In a crystal of molecules, the gap in r²SCAN+rVV10 was typically 35 to 45% narrower than by G₀W₀ in our tests."], "caution": "Some of these results are doubtful; see the notes after them.", "structure": {"cell": {"a": 3.476, "b": 12.488, "c": 6.207, "beta": 110.49}, "sites": [["Hg", "4e", 0.0927, 0.0383, 0.2027], ["N", "4e", 0.2385, 0.1008, 0.5498], ["N", "4e", 0.383, 0.189, 0.5931], ["N", "4e", 0.5267, 0.2278, 0.1451]], "relaxed_in": "r²SCAN+rVV10", "starting_structure": "a measured one from the Crystallography Open Database"}, "values": {"electron_mass_mₑ": 1.7, "electron_masses_by_direction_mₑ": {"along b": 1.2, "at 14° from [101]": 1.6, "at 19° from [10−1]": 3.6}, "electron_density_of_states_mass_mₑ": 1.8, "effective_density_of_conduction_states_at_300_K_per_cm3": 6.1e+19, "conduction_bottom_at": "Γ", "distance_to_the_next_conduction_band_eV": 0.13, "hole_mass_mₑ": 0.84, "hole_masses_by_direction_mₑ": {"along b": 0.44, "at 7° from a": 0.83, "at 7° from the normal to the ab plane": 11}, "hole_density_of_states_mass_mₑ": 1.8, "effective_density_of_valence_states_at_300_K_per_cm3": 5.8e+19, "valence_top_at": "zone-boundary point k = (0.5, 0, 0)", "distance_to_the_next_valence_band_eV": 0.14}, "ground_state": {"method": "r²SCAN+rVV10", "program": "dft", "energy_above_hull_meV_per_atom": 567, "magnetic_order": "none"}, "notes_on_the_results": {"notes": ["HSE06 puts the valence top near k = (0.5, 0, −0.25), so the holes' masses may differ from these."]}, "run_times": {"this_property": ["r²SCAN+rVV10 single point with band energies, 5 runs (16 atoms, 36 k-points): from 13 s (bands at 80 k-points) to 29 s (bands at 286 k-points) on 16 vCPUs (Intel Xeon), summing to 96 s.", "BoltzTraP2, band interpolation and Boltzmann transport (16 atoms, 4 bands, 584 irreducible k-points): 8 s on 4 vCPUs (Intel Xeon).", "Together these used 26 vCPU-minutes."]}}